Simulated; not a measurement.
{"formula": "SrPd6Ge4", "space_group": "P-6m2", "property": "Bader charges", "method": {"name": "r²SCAN, with Bader's analysis of the density", "program": "our DFT code", "known_error": "In our tests on over 100 crystals, our DFT code's and VASP's mean charges of an element differed by 0.01 e in the median, and by about 0.3 e at most, in perchlorates, where our DFT code's match a calculation with all the electrons."}, "notes": ["Sites are numbered by element in the order of the structure's list, and are given only where an element's atoms differ by 0.05 e or more.", "A Bader charge is not an oxidation state: in a salt it's usually smaller, and in an alloy it also counts how the atoms share the space.", "Our own script averages the atoms' charges, and gives any maximum of the density on a bond between two like atoms of a non-metal or metalloid to those atoms.", "Electrons between the atoms, as in an electride, count as an atom's unless the density has a maximum there."], "values": {"mean_charges_e": {"Sr": 1.38, "Pd": -0.37, "Ge": 0.2}, "charges_of_unlike_sites_e": {"Pd1": -0.31, "Pd2": -0.42, "Ge1": 0.39, "Ge2": 0.14}, "mean_basin_volumes_Å3": {"Sr": 17.2, "Pd": 17.7, "Ge": 15.4}}, "structure": {"cell": {"a": 7.292, "c": 4.012}, "sites": [["Sr", "1a", 0, 0, 0], ["Pd", "3j", 0.5353, 0.4647, 0], ["Pd", "3k", 0.2023, 0.7977, 0.5], ["Ge", "1c", "1/3", "2/3", 0], ["Ge", "3k", 0.8046, 0.1954, 0.5]], "relaxed_in": "r²SCAN", "starting_structure": "a calculated one from the Alexandria database"}, "ground_state": {"method": "r²SCAN", "program": "our DFT code", "energy_above_hull_meV_per_atom": 0, "magnetic_order": "none"}, "run_times": {"this_property": ["Our DFT code, r²SCAN single point with Bader charges (11 atoms, 588 k-points): 46 s on 4 vCPUs (AMD EPYC)."]}}